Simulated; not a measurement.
{"material": "amorphous Hf₅₈Al₄₂ oxynitride with 7% N", "nominal_atomic_percent": {"Al": 15.39, "Hf": 21.25, "N": 4.44, "O": 58.93}, "how_its_cells_were_made": "The learned potential PET-MAD-S 1.6 cooled 6 melts of about 101 atoms (starting temperature 3700 to 4400 K) at 81 to 97 K/ps, with its pressure corrected to DFT's, to 45% of their starting temperature, and then to 300 K in a few ps. VASP, in r²SCAN+rVV10 without spin, then relaxed each glass's atoms and volume at 0 K. Springs kept the hot anions from pairing. So fast a quench leaves more disorder than a real glass has, and the composition may really crystallise or unmix.", "cell": "Number 6 of 6. One cell's values scatter about the glass's.", "atoms_in_the_cell": {"Al": 15, "Hf": 22, "N": 5, "O": 59}, "structure": {"method": "A learned potential's quench, last relaxed in r²SCAN+rVV10 by our DFT code.", "cubic_cell_side_angstrom": 10.732, "positions_angstrom": {"Al": [[1.62, 6.63, 5.08], [9.9, 8.71, 0.99], [1.66, 5.58, 2.3], [9.2, 0.73, 8.72], [8.41, 1.98, 4.86], [10.48, 2.74, 6.92], [7.37, 6.29, 6.95], [9.67, 9.89, 3.74], [10.39, 5.84, 7.12], [2.26, 3.2, 3.55], [10.21, 4.48, 4.34], [4.57, 9.45, 10.55], [2.28, 4.34, 6.77], [1.73, 7.84, 0.17], [1.53, 8.8, 3.31]], "Hf": [[1.48, 10.51, 9.48], [0.41, 2.27, 0.77], [1.33, 5.06, 9.6], [4.73, 8.52, 2.83], [0.54, 9.59, 6.4], [6.22, 9.07, 8.39], [8.87, 4.34, 9.25], [5.01, 5.99, 5.47], [8.1, 7.07, 3.47], [6.01, 1.24, 7.48], [9.55, 8.07, 8.77], [3.6, 2.94, 9.59], [7.23, 10.49, 2.47], [8.03, 3.84, 2.06], [5.52, 2.38, 4.43], [3.25, 0.8, 2.01], [3.69, 9.11, 6.28], [6.23, 2.04, 0.11], [7.24, 7.24, 0.47], [2.59, 1.3, 6.5], [4.9, 4.94, 1.84], [4.4, 6.22, 9.01]], "N": [[5.57, 7.92, 10.07], [2.18, 9.91, 7.54], [6.78, 8.47, 2.56], [3.18, 4.53, 8.37], [0.61, 4.26, 7.58]], "O": [[3.06, 4.52, 2.5], [5.2, 10.58, 9.37], [4.64, 7.82, 7.58], [9.24, 8.33, 4.39], [10.45, 0.93, 10.0], [5.84, 0.59, 3.62], [6.05, 3.21, 1.79], [5.19, 4.53, 4.19], [3.77, 2.19, 3.44], [6.99, 6.55, 5.23], [2.16, 3.12, 5.44], [9.76, 3.05, 5.3], [9.07, 7.25, 1.62], [1.26, 6.16, 0.73], [8.49, 8.72, 10.39], [7.45, 2.87, 3.72], [6.87, 5.72, 1.89], [7.56, 0.17, 8.39], [10.32, 6.17, 9.0], [0.82, 4.35, 3.27], [7.78, 3.38, 10.64], [5.58, 2.55, 8.97], [4.68, 4.85, 10.58], [2.92, 5.72, 5.83], [10.39, 3.98, 10.43], [8.55, 0.38, 4.22], [1.89, 0.73, 0.47], [1.74, 6.97, 3.38], [8.9, 5.14, 3.43], [0.32, 8.69, 10.08], [2.54, 6.81, 9.52], [9.28, 9.99, 2.05], [4.25, 1.9, 0.56], [8.71, 5.23, 7.22], [9.59, 2.65, 1.95], [0.56, 9.98, 4.29], [0.84, 8.63, 1.68], [5.44, 10.14, 6.79], [7.75, 7.86, 7.71], [2.6, 1.52, 8.59], [7.09, 1.97, 6.02], [0.13, 5.76, 5.38], [5.77, 5.57, 7.33], [0.5, 1.15, 6.56], [7.33, 0.62, 0.74], [4.9, 10.09, 1.41], [2.83, 9.21, 10.45], [4.3, 6.9, 1.9], [7.79, 5.96, 9.81], [1.93, 8.3, 5.44], [10.62, 7.69, 7.03], [4.52, 7.84, 4.75], [2.99, 9.65, 2.91], [1.53, 1.94, 2.52], [9.18, 2.43, 8.11], [4.54, 2.12, 6.31], [10.05, 10.0, 8.05], [2.0, 3.47, 10.71], [3.25, 0.02, 5.25]]}}, "density": {"method": "The volume that VASP's r²SCAN+rVV10 gave after the learned potential's quench.", "known_error": "It was 4% from the measured density (root mean square) in 45 oxide glasses and dense films.", "g_per_cm3": 7.18}, "thermal_conductivity": {"method": "Calculated by the harmonic theory of Allen and Feldman, in r²SCAN+rVV10 without spin, by our plane-wave PAW DFT code. That relaxed the cell's atoms again at its volume, to 0.003 eV/Å, and found its force constants by perturbation theory, at 500 eV and Γ. They were interpolated to 4×4×4 wavevectors, with the long-ranged forces of the Born charges. A mode's diffusivity sums its couplings to the others by the heat flux, and we gave that sum's delta function a Gaussian's standard deviation of 1.2 meV, which is four spacings of the lower half of the modes. The modes have Bose–Einstein statistics, and the structure is frozen at every temperature. Anharmonicity, the long free paths of sound waves, any electrons' heat and a film's interfaces are left out.", "known_error": "It usually reads low, and it failed its check on films. For about 55 bulk oxide glasses at room temperature, it gave a median 0.8 of the measured value, and 0.65 to 1.1 for eight in ten. About a quarter of those were measured as diffusivities, which we multiplied by our own heat capacities. For 19 oxide and nitride films the median was 0.8 too, but that range was 0.5 to 1.6, and it predicted the changes between one laboratory's films no better than assuming none. In–Zn and In–Ga–Zn oxides read 0.45 to 0.75, and no oxide of Hf or Zr could be checked. Other temperatures are nearly unchecked, and the cold values can be much lower still, as Si₃N₄'s was at 100 K.", "cautions": ["Some of these results are doubtful; see the notes after them."], "at_300_k_w_per_m_k": 0.792, "along_x_y_and_z_at_300_k_w_per_m_k": [0.786, 0.83, 0.76], "by_temperature_w_per_m_k": {"100 K": 0.359, "150 K": 0.512, "200 K": 0.632, "250 K": 0.724, "300 K": 0.792, "400 K": 0.88, "500 K": 0.931, "600 K": 0.962}, "notes_on_the_results": {"cautions": ["In this cell, some interpolated modes away from Γ are imaginary, and are left out."]}}, "dielectric_response": {"method": "Perturbation theory in r²SCAN+rVV10 by our DFT code, on a shifted 2×2×2 mesh, with the ions' part from the harmonic modes at Γ. One soft mode can dominate that part in a cell.", "known_error": "These weren't themselves checked against measurements. In 356 oxide cells both constants were a median 2% above those of a method in VASP, whose static constant erred by about 25% against measured oxides. That one was 1.6 to 1.8 times too high for five of nine films with much La or Zr, and only 0.4 to 0.6 of the four highest measured constants, those of Nb₂O₅, SrTa₂O₆, LaLuO₃ and a bismuth borate.", "electronic_dielectric_constant": 3.88, "static_dielectric_constant": 16.3, "mean_born_charges_e": {"Al": 2.89, "Hf": 4.72, "N": -2.75, "O": -2.26}}, "run_times": ["r²SCAN+rVV10 relaxation, perturbation theory with a field and Allen–Feldman sums in our DFT code (101 atoms): 648 s on 16 vCPUs (AMD EPYC)."]}